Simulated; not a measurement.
{"material": "amorphous SiO₂/largely crystalline HfO₂ with an oxide layer of 50% Sm and 50% Te", "family": "dipole layers between amorphous silica and largely crystalline hafnia", "design": {"dopant": "Sm", "codopant": "Te", "share": 50}, "added_cations_1e14_per_cm2": {"Sm": 3.63, "Te": 3.63}, "method": "Learned potentials made this structure. NEP89 quenched the two films, and PET-MAD relaxed them, and then, with every mass set to 25 u, melted the middle of the stack at 5000 K, held it at 3200 K for 4.5 ps, cooled it to 1400 K in 9 ps and then to 100 K, and relaxed it. r²SCAN in our DFT code at 500 eV (PAW, Γ point, dipole correction) then relaxed it for up to 12 steps, towards 0.12 eV/Å. Atoms tagged 0 stayed where the potentials put them, and those tagged 2 moved as one body. The undoped stacks' and crystalline oxides' values were calculated beforehand in our DFT code, with the same PAW files. A threshold shift is the vacuum step of a blank, which is the same stack with a layer of HfO₂, less this stack's. The learned potential is poor for open 4f shells, so it melted Y in place of Sm, and only the DFT relaxation tells the two apart. There Sm is trivalent, with its 4f electrons held in the core, so their levels are left out of the gap.", "check_against_measurements": "This method missed its check: for six elements, differences between mean shifts were 0.32 V off, where 0.25 was allowed and predicting no change gives 0.44. That supports a large change's direction, and not its size. The other quantities are unchecked. No measured shift was compared for Sm. No measured shift was compared for Te.", "limits": "There is no silicon channel, gate metal or fixed charge, and the layer was put at the interface by hand. The potentials have no explicit long-range electrostatics. PET-MAD's energies favour large dipoles more than r²SCAN's do, so it probably exaggerates differences between layers. The slab's free faces can set its gap. The melt's height is fixed by an assumed volume for each oxide, which the added thickness mostly repeats.", "note": "This is one small glass. Its step scatters from glass to glass by 0.6 to 1.2 V, depending on the layer, so only the mean of many is a prediction. A state's shares are as our DFT code divides it among the atoms, and another division would give other shares.", "caution": "Some of these results are doubtful; see the notes after them.", "zero_of_the_shifts": "The blank only adds HfO₂ to HfO₂, which should shift nothing, yet its vacuum step lies 0.26 ± 0.05 V from that of the stack with no layer, for an unknown cause. So the zero of these shifts is unsure by about that much, and those from the blank were mostly more negative than the measured ones.", "threshold_shift_of_all_cells_V": {"mean": -0.492, "standard_error": 0.078, "cells": 128, "mean_from_the_stack_with_no_layer": -0.228}, "r2SCAN": {"vacuum_step_hafnia_less_silica_eV": -0.164, "slab_gap_eV": 3.577, "highest_filled_state_shares": {"Si": 0.01, "O": 0.95, "Hf": 0.01, "Sm": 0.01, "Te": 0.01}, "lowest_empty_state_shares": {"Si": 0.07, "O": 0.48, "Hf": 0.0, "Sm": 0.01, "Te": 0.44}, "threshold_shift_V": -1.362, "largest_force_left_eV_per_angstrom": 0.102, "dopants": {"Sm": {"effective_coordination_number": 5.73, "oxygen_bond_angstrom": 2.355, "share_of_its_oxygens_on_Si": 0.43, "share_of_its_oxygens_on_Hf": 0.52}, "Te": {"effective_coordination_number": 3.01, "oxygen_bond_angstrom": 1.905, "share_of_its_oxygens_on_Si": 0.42, "share_of_its_oxygens_on_Hf": 0.25}}, "Si_O_Si_bridges": 42, "oxygens_on_one_Si": 13, "O_O_bonds": 0}, "structure_from_the_learned_potentials": {"cell_angstrom": [10.5, 10.5, 30.0], "elements": "Si Si O O Si O Si O Si Si O O O O O O Si O O Si O O Si O O O O O Si O O O O Si O O Si Si O O Si O Si Si O O Si Si O O O O O O Si O O O O O O O Si O O Si O Si Si O O Si O O O Hf Hf O Hf Hf O Hf Hf O O O O O O Hf O O O O O O O O O Hf Hf O O O Hf Hf O O O Hf O O O O Hf O Hf O O Hf Hf O Hf Hf Hf Hf O O O O O Hf O Hf O O O O O Hf O O O Hf O O O Sm O O Te O Te O O O Sm O O Sm O Te Te Sm O O", "tags": "1010111100011110001000011011000000011001111000111010100111000110000100011122122211121221221112212221211211121222212111221211212111222211212111221111111111111111111111", "positions_angstrom": [[9.382, 4.29, 14.571], [3.743, 7.962, 6.312], [10.068, 8.837, 12.864], [6.683, 7.696, 8.207], [8.711, 8.297, 12.19], [1.192, 7.718, 9.676], [6.087, 9.669, 12.158], [2.752, 5.665, 9.363], [7.82, 4.75, 7.365], [2.595, 2.684, 7.642], [5.491, 1.182, 6.479], [8.34, 1.818, 17.667], [5.491, 8.204, 12.48], [5.595, 0.307, 13.124], [5.916, 9.902, 10.558], [7.615, 5.301, 8.884], [2.109, 6.927, 8.622], [10.08, 1.79, 8.478], [6.218, 6.574, 10.649], [6.416, 6.373, 9.092], [4.412, 10.348, 8.441], [3.906, 3.559, 7.961], [4.159, 0.345, 6.904], [0.056, 0.974, 12.611], [7.731, 9.619, 12.365], [9.396, 4.462, 7.202], [10.317, 5.62, 14.434], [4.171, 1.28, 10.605], [6.806, 7.455, 6.596], [1.114, 6.364, 7.49], [6.284, 1.548, 8.975], [2.072, 2.208, 9.078], [2.573, 7.153, 5.46], [4.028, 4.717, 9.082], [5.128, 5.672, 8.429], [2.275, 2.231, 11.84], [10.242, 8.466, 9.717], [6.64, 1.864, 7.41], [7.368, 5.939, 6.34], [2.454, 5.877, 13.873], [0.635, 2.545, 12.637], [7.823, 7.054, 12.736], [0.532, 9.981, 12.146], [9.496, 8.738, 6.668], [3.752, 9.564, 6.012], [1.523, 3.654, 6.968], [9.519, 2.054, 16.539], [3.01, 2.419, 10.429], [3.957, 3.789, 10.428], [0.493, 5.216, 5.272], [2.682, 9.552, 17.452], [6.892, 3.44, 7.132], [1.496, 2.942, 13.95], [9.544, 8.254, 8.229], [1.056, 6.641, 5.898], [9.084, 7.833, 10.669], [0.156, 9.85, 10.51], [9.834, 3.592, 15.968], [3.296, 7.754, 7.877], [2.926, 1.389, 6.751], [8.011, 1.134, 7.012], [2.031, 9.65, 12.594], [1.256, 6.122, 15.01], [10.473, 7.84, 5.715], [5.292, 7.533, 5.98], [9.605, 1.288, 6.984], [10.063, 10.273, 6.602], [5.227, 0.516, 9.657], [0.107, 3.94, 6.264], [7.954, 8.522, 6.125], [10.096, 2.412, 5.876], [6.276, 6.797, 12.254], [3.311, 1.928, 20.377], [8.998, 1.24, 15.24], [1.938, 3.905, 22.911], [8.658, 0.404, 24.292], [5.848, 4.466, 14.555], [4.656, 7.41, 22.717], [3.411, 0.406, 24.302], [6.072, 2.156, 23.192], [5.801, 9.076, 20.995], [1.769, 8.979, 19.209], [1.626, 2.286, 19.067], [9.909, 3.908, 22.706], [0.59, 2.248, 21.012], [9.908, 0.407, 22.71], [4.707, 2.159, 24.669], [3.237, 5.589, 20.878], [4.657, 0.41, 22.714], [0.825, 5.656, 23.192], [4.143, 3.456, 15.039], [5.831, 8.697, 16.925], [8.583, 1.98, 20.532], [9.906, 7.407, 22.707], [1.937, 7.408, 22.912], [5.744, 3.906, 19.074], [9.955, 2.159, 24.666], [7.515, 9.157, 24.716], [7.514, 5.652, 24.721], [7.123, 2.318, 19.169], [6.072, 9.156, 23.194], [5.754, 5.651, 21.109], [8.237, 4.071, 19.1], [2.264, 2.156, 24.728], [9.579, 7.464, 20.51], [9.913, 0.396, 20.654], [5.576, 7.091, 19.023], [2.266, 9.157, 24.727], [0.856, 0.336, 19.245], [3.41, 7.406, 24.304], [7.187, 0.406, 22.901], [4.657, 3.914, 22.717], [1.937, 0.406, 22.914], [2.906, 4.004, 18.964], [0.824, 2.156, 23.196], [5.816, 2.204, 21.072], [7.048, 5.629, 19.547], [8.51, 5.699, 20.991], [9.956, 9.152, 24.667], [8.661, 7.403, 24.293], [9.634, 3.935, 20.593], [7.514, 2.154, 24.715], [4.68, 0.434, 20.629], [4.353, 7.355, 20.591], [0.823, 9.155, 23.195], [1.758, 5.636, 19.409], [7.187, 3.906, 22.902], [1.356, 7.797, 14.886], [3.021, 0.799, 15.08], [0.574, 9.066, 21.078], [7.184, 7.404, 22.908], [3.41, 3.906, 24.303], [9.956, 5.654, 24.664], [8.66, 3.904, 24.291], [0.436, 3.991, 19.069], [8.672, 9.414, 20.192], [4.707, 5.657, 24.678], [7.828, 4.599, 14.689], [2.264, 5.657, 24.723], [4.327, 3.816, 20.508], [3.344, 9.36, 20.414], [5.698, 5.941, 16.047], [4.709, 9.159, 24.673], [6.07, 5.654, 23.2], [8.33, 1.652, 11.051], [0.454, 7.389, 19.036], [6.19, 2.764, 13.523], [4.051, 1.904, 13.448], [1.686, 5.417, 16.388], [0.537, 1.921, 17.213], [9.234, 2.822, 9.974], [5.932, 0.565, 19.023], [2.808, 7.837, 13.572], [3.11, 1.828, 17.597], [5.513, 5.644, 13.012], [2.946, 7.272, 19.072], [2.075, 3.242, 15.946], [4.1, 8.215, 14.965], [0.531, 5.669, 21.036], [6.859, 8.96, 18.905], [9.601, 3.25, 13.28], [4.6, 7.303, 16.701], [3.851, 0.332, 16.689], [7.983, 1.483, 13.365], [8.185, 7.204, 18.997], [0.243, 3.179, 11.052]]}, "structure_after_r2SCAN": {"cell_angstrom": [10.5, 10.5, 30.0], "elements": "Si Si O O Si O Si O Si Si O O O O O O Si O O Si O O Si O O O O O Si O O O O Si O O Si Si O O Si O Si Si O O Si Si O O O O O O Si O O O O O O O Si O O Si O Si Si O O Si O O O Hf Hf O Hf Hf O Hf Hf O O O O O O Hf O O O O O O O O O Hf Hf O O O Hf Hf O O O Hf O O O O Hf O Hf O O Hf Hf O Hf Hf Hf Hf O O O O O Hf O Hf O O O O O Hf O O O Hf O O O Sm O O Te O Te O O O Sm O O Sm O Te Te Sm O O", "tags": "1010111100011110001000011011000000011001111000111010100111000110000100011122122211121221221112212221211211121222212111221211212111222211212111221111111111111111111111", "positions_angstrom": [[9.376, 4.062, 14.705], [3.743, 7.962, 6.312], [10.053, 8.679, 12.874], [6.683, 7.696, 8.207], [8.712, 8.139, 12.168], [1.192, 7.69, 9.68], [6.097, 9.547, 12.118], [2.751, 5.662, 9.359], [7.82, 4.75, 7.365], [2.595, 2.684, 7.642], [5.491, 1.182, 6.479], [8.446, 1.347, 17.705], [5.449, 8.116, 12.445], [5.685, 0.178, 13.127], [5.896, 9.86, 10.535], [7.615, 5.301, 8.884], [2.109, 6.927, 8.622], [10.08, 1.79, 8.478], [6.2, 6.524, 10.646], [6.416, 6.373, 9.092], [4.412, 10.348, 8.441], [3.906, 3.559, 7.961], [4.159, 0.345, 6.904], [0.096, 0.844, 12.632], [7.741, 9.46, 12.257], [9.396, 4.462, 7.202], [10.285, 5.412, 14.697], [4.182, 1.276, 10.605], [6.806, 7.455, 6.596], [1.114, 6.364, 7.49], [6.284, 1.548, 8.975], [2.072, 2.208, 9.078], [2.573, 7.153, 5.46], [4.028, 4.717, 9.082], [5.128, 5.672, 8.429], [2.235, 2.156, 11.788], [10.233, 8.406, 9.727], [6.64, 1.864, 7.41], [7.368, 5.939, 6.34], [2.453, 5.625, 14.412], [0.643, 2.426, 12.676], [7.797, 6.92, 12.726], [0.544, 9.834, 12.198], [9.496, 8.738, 6.668], [3.752, 9.564, 6.012], [1.523, 3.654, 6.968], [9.555, 1.715, 16.536], [3.008, 2.405, 10.421], [3.936, 3.783, 10.425], [0.493, 5.216, 5.272], [2.778, 9.284, 17.339], [6.892, 3.44, 7.132], [1.564, 2.796, 13.952], [9.544, 8.254, 8.229], [1.056, 6.641, 5.898], [9.114, 7.676, 10.653], [0.134, 9.758, 10.563], [9.742, 3.314, 16.086], [3.296, 7.754, 7.877], [2.926, 1.389, 6.751], [8.011, 1.134, 7.012], [2.026, 9.439, 12.669], [1.147, 6.005, 15.357], [10.473, 7.84, 5.715], [5.292, 7.533, 5.98], [9.605, 1.288, 6.984], [10.063, 10.273, 6.602], [5.234, 0.505, 9.657], [0.107, 3.94, 6.264], [7.954, 8.522, 6.125], [10.096, 2.412, 5.876], [6.234, 6.71, 12.256], [3.27, 1.67, 20.263], [8.992, 0.976, 15.217], [1.901, 3.603, 22.712], [8.62, 0.102, 24.094], [5.849, 4.295, 14.473], [4.619, 7.107, 22.518], [3.374, 0.104, 24.103], [6.035, 1.853, 22.993], [5.764, 8.787, 20.772], [1.738, 8.706, 19.044], [1.602, 1.954, 18.962], [9.871, 3.606, 22.507], [0.553, 1.924, 20.841], [9.87, 0.105, 22.511], [4.67, 1.857, 24.47], [3.198, 5.285, 20.616], [4.62, 0.108, 22.515], [0.787, 5.354, 22.993], [4.267, 3.222, 15.093], [5.768, 8.484, 16.654], [8.529, 1.703, 20.449], [9.868, 7.105, 22.508], [1.9, 7.106, 22.713], [5.707, 3.601, 18.881], [9.918, 1.856, 24.468], [7.478, 8.855, 24.517], [7.477, 5.35, 24.522], [7.082, 2.012, 19.071], [6.034, 8.854, 22.995], [5.714, 5.386, 20.884], [8.197, 3.747, 18.911], [2.227, 1.854, 24.529], [9.561, 7.144, 20.328], [9.85, 0.097, 20.472], [5.514, 6.808, 18.738], [2.228, 8.854, 24.528], [0.79, 0.033, 19.062], [3.372, 7.104, 24.105], [7.149, 0.104, 22.702], [4.62, 3.611, 22.518], [1.9, 0.104, 22.715], [2.869, 3.708, 18.69], [0.787, 1.854, 22.997], [5.797, 1.901, 20.877], [7.023, 5.325, 19.331], [8.448, 5.383, 20.798], [9.919, 8.85, 24.468], [8.623, 7.1, 24.094], [9.595, 3.641, 20.416], [7.476, 1.851, 24.516], [4.626, 0.137, 20.445], [4.315, 7.058, 20.39], [0.786, 8.853, 22.996], [1.689, 5.356, 19.092], [7.15, 3.604, 22.703], [1.203, 7.638, 14.998], [2.985, 0.6, 15.035], [0.555, 8.774, 20.891], [7.146, 7.102, 22.71], [3.372, 3.604, 24.104], [9.918, 5.351, 24.465], [8.623, 3.601, 24.092], [0.402, 3.633, 18.912], [8.649, 9.086, 20.068], [4.669, 5.355, 24.479], [7.81, 4.338, 14.723], [2.226, 5.354, 24.524], [4.276, 3.546, 20.296], [3.298, 9.075, 20.27], [5.697, 5.772, 15.951], [4.671, 8.856, 24.474], [6.032, 5.352, 23.001], [8.381, 1.524, 10.986], [0.407, 7.154, 18.832], [6.14, 2.715, 13.283], [4.001, 1.729, 13.376], [1.482, 5.382, 16.808], [0.611, 1.596, 17.071], [9.238, 2.776, 10.002], [5.84, 0.32, 18.818], [2.601, 7.535, 13.632], [3.173, 1.512, 17.549], [5.457, 5.56, 12.997], [2.909, 7.008, 18.898], [2.193, 3.141, 16.029], [3.962, 8.068, 14.796], [0.477, 5.393, 20.793], [6.892, 8.728, 18.654], [9.657, 3.123, 13.358], [4.564, 7.083, 16.606], [3.899, 0.09, 16.568], [7.942, 1.334, 13.321], [8.184, 6.874, 18.794], [0.199, 3.119, 11.115]]}, "notes_on_the_results": {"known_limit": "Where our DFT code holds a lanthanide's 4f shell in the core, it uses pslibrary's PAW files with an added f projector. That projector was set by agreement with VASP, so a repeat in VASP isn't wholly independent. "}, "run_times": ["melt and quench of 2 cells with the learned potential PET-MAD, 64 runs (166 atoms): 2,149 to 7,914 s each on 4 vCPUs (AMD EPYC, Intel Xeon).", "r²SCAN relaxation in our DFT code, 128 runs (166 atoms): 129 to 959 s each on 16 vCPUs (AMD EPYC, Intel Xeon).", "HSE06 single point in our DFT code, 4 runs (166 atoms): 522 to 1,186 s each on 16 vCPUs (AMD EPYC, Intel Xeon)."]}